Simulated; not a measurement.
{"formula": "C18H14N4O2", "space_group": "P-1", "property": "band gap", "method": {"name": "HSE06, without phonons or spin–orbit coupling, but for the values that name the coupling", "program": "dft", "known_error": ""}, "notes": ["Coordinates of k are in the reciprocal axes of the conventional cell."], "values": {"band_gap_eV": 3.35, "gap_type": "indirect", "valence_top_at": "zone-boundary point k = (0, 0, 0.5)", "conduction_bottom_at": "zone-boundary point k = (0.5, 0, −0.5)", "least_direct_gap_eV": 3.51, "least_direct_gap_at": "zone-boundary point k = (0.5, 0, −0.5)", "band_gap_with_spin_orbit_eV": 3.35}, "structure": {"cell": {"a": 5.165, "b": 6.779, "c": 10.759, "alpha": 96.97, "beta": 103.27, "gamma": 107.8}, "sites": [["C", "2i", 0.0214, 0.1526, 0.4226], ["C", "2i", 0.0571, 0.6817, 0.2342], ["C", "2i", 0.0654, 0.8403, 0.1635], ["C", "2i", 0.2121, 0.551, 0.2141], ["C", "2i", 0.2279, 0.8633, 0.0761], ["C", "2i", 0.2418, 0.9941, 0.5851], ["C", "2i", 0.2455, 0.3891, 0.2918], ["C", "2i", 0.2643, 0.1455, 0.5086], ["C", "2i", 0.3598, 0.5814, 0.1203], ["H", "2i", 0.0491, 0.0532, 0.8226], ["H", "2i", 0.0614, 0.3345, 0.694], ["H", "2i", 0.1538, 0.6661, 0.6868], ["H", "2i", 0.2516, 0.9932, 0.0246], ["H", "2i", 0.4305, 0.988, 0.6514], ["H", "2i", 0.4698, 0.2568, 0.5151], ["H", "2i", 0.4735, 0.4759, 0.1002], ["O", "2i", 0.4595, 0.339, 0.308], ["N", "2i", 0.0297, 0.304, 0.3434], ["N", "2i", 0.3692, 0.7338, 0.0524]], "relaxed_in": "r²SCAN+rVV10", "starting_structure": "a measured one from the Crystallography Open Database"}, "ground_state": {"method": "r²SCAN+rVV10", "program": "dft", "energy_above_hull_meV_per_atom": 203, "band_gap_eV": 2.61, "magnetic_order": "none"}, "notes_on_the_results": {"notes": ["Spin–orbit coupling doesn't change the gap in r²SCAN on this structure, and so is taken not to change HSE06's.", "The remaining notes are on the crystal's structure and ground state.", "Its volume ends 7% smaller than in the measured structure from which it began. The calculation leaves out thermal and zero-point expansion."]}, "run_times": {"this_property": ["HSE06 single point with band energies (38 atoms, 32 k-points, bands at 4 k-points): 42 s on 16 vCPUs (Intel Xeon).", "r²SCAN single point, 2 runs (38 atoms): 10 s (32 k-points) and 15 s (126 k-points) on 16 vCPUs (Intel Xeon).", "r²SCAN single point with band energies, 3 runs (38 atoms, 32 k-points): from 7 s (bands at 52 k-points) to 39 s (bands at 112 k-points) on 16 vCPUs, summing to 54 s.", "r²SCAN+SOC single point with band energies (38 atoms, 32 k-points, with a search for the band edges over many further k-points): 21 s on 16 vCPUs (Intel Xeon).", "Together these used 38 vCPU-minutes.", "Of these, the runs added for a study of the band edges with spin–orbit coupling (methods run: r²SCAN, r²SCAN+SOC) used 27 vCPU-minutes.", "A calculation may also rest on runs that weren't added for it."]}}